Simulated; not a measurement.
{"formula": "Sr2Ni2GeN", "space_group": "Immm", "property": "magnetic moments under pressure", "method": {"name": "r²SCAN, from cells of slightly less and more volume with the shape and atoms relaxed, at 0 K", "program": "dft", "known_error": "In our tests of r²SCAN on three strongly magnetic metals, the net moment's fall with pressure was within 12% of the measured one in two of them, but three times too small in YFe₂, and in 29 crystals whose d ln m/d ln V was 1 or more, another meta-GGA found no magnetic order in half, and typically differed by a factor of two in the rest."}, "caution": "The crystal's structure or ground state is in some doubt; see the notes after the results.", "values": {"log_moment_slope_with_log_volume": 0.71, "hydrostatic_bulk_modulus_GPa": 73.2}, "structure": {"cell": {"a": 4.017, "b": 6.123, "c": 9.337}, "sites": [["Sr", "4i", 0, 0, 0.316], ["Ni", "4g", 0, 0.2064, 0], ["Ge", "2b", 0, 0.5, 0.5], ["N", "2d", 0.5, 0, 0.5]], "relaxed_in": "r²SCAN", "starting_structure": "a calculated one, made by putting other elements into a structure from the Materials Project or the Crystallography Open Database and relaxing it with the learned potential PET-OMat"}, "ground_state": {"method": "r²SCAN", "program": "dft", "energy_above_hull_meV_per_atom": 6, "magnetic_order": "ferromagnetic", "kind_of_order_is_decided_in_this_method": false}, "notes_on_the_results": {"notes": ["With 2% less and more volume (steps of 0.02 in ln V), and the shape and atoms relaxed, in the same magnetic order, the pressure changes by +1.54 and −1.38 GPa, which is a bulk modulus of 73.2 GPa. Each 1% of volume changes a by 0.24%, b by 0.19% and c by 0.57%.", "The integral of the spin density's size, which is 0.24 μB per atom, changes by −1.43% when squeezed and by +1.42% when stretched, so d ln m/d ln V is 0.71. The net moment changes by −0.006 and +0.005 μB per formula unit.", "The remaining notes are on the crystal's structure and ground state.", "The magnetic order is undecided, since the lowest states are too close to rank with confidence. DFT often gives a metal weak moments that the real one lacks, so this one's may not be real."]}, "run_times": {"this_property": ["r²SCAN relaxation in a fixed cell, 8 runs (6 atoms, 768 k-points, spin-polarised): from 14 s (3 steps) to 30 s (4 steps) on 16 vCPUs (AMD EPYC), summing to 2.6 min."]}}